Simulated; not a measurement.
{"material": "amorphous Al₄₃Ge₂₉P₁₉Si₉ oxide", "family": "silicate glasses and oxynitrides", "design": {"base": "Al", "second": "Si", "second_percent": 9, "third": "Ge", "third_percent": 29, "fourth": "P", "fourth_percent": 19, "nitrogen": 0}, "nominal_atomic_percent": {"Al": 14.93, "Ge": 10.07, "O": 65.28, "P": 6.6, "Si": 3.12}, "method": "One cell of this glass, which learned potentials quenched from the melt and DFT then relaxed. One cell's values scatter about the glass's. Springs kept the hot anions from pairing. So fast a quench leaves more disorder than a real glass has, and the composition may really crystallise or unmix. VASP then calculated the cells in r²SCAN+rVV10 at one k-point, without spin. A cell counts as relaxed if no force is over 0.15 eV/Å. A learned potential proposes how the ions follow a strain or a field, and directions in which it slides are pinned. That can leave one cell's modulus a fifth too high. The moduli are Voigt's averages, an upper bound. Neighbours are counted within 1.32 times the cation's usual distance to its three nearest anions, and their means are over the cations. The mean bond length averages each kind of bond's median. The formation energy is from the elements' crystals and molecules, whose runs had their own cutoff and k-meshes, with no correction. The electrons' responses are plain r²SCAN's. The spectrum is of independent electrons on a finer mesh, with the empty bands raised by HSE06's shift. Tauc's line is fitted where α is 30,000 to 200,000 per cm, and no gap is given where it ends well below the cells' lowest transitions. The index is at 633 nm, from ε∞ in a finite field, with that spectrum's dispersion.", "check_against_measurements": {"summary": "Against measurements on dense films and bulk glasses of oxides and oxynitrides, this method's mean error, and its root-mean-square error in a change, were: density 1% low and 5% (45 cases); Young's modulus 18% low and 21% (29 cases); index 1% high and 3% (34 cases); dielectric constant κ 3% low and 37% (76 cases); Tauc gap 13% low and 23% (31 cases, and 1 with no value). Over amorphous materials of all sorts, they were 1% high and 2% for 50 bond lengths, and 1% high and 13% for 53 coordination numbers. No formation energy or thermal conductivity was compared.", "properties": {"density": {"bar": "met", "least_change_taken_as_resolved": "12%"}, "Young's modulus": {"bar": "missed, with an error in a change of 21% (23% among films), against a bar of 11% and 64% for predicting no change", "least_change_taken_as_resolved": "26%"}, "refractive index": {"bar": "missed, with an error in a change of 4.1% among films, against a bar of 3.5% and 19% for predicting no change", "least_change_taken_as_resolved": "7%"}, "dielectric constant κ": {"bar": "missed, with an error in a change of 37% (45% among films), against a bar of 15% and 90% for predicting no change", "least_change_taken_as_resolved": "45%"}, "Tauc gap": {"bar": "missed, with an error in a change of 23%, against a bar of 9% and 39% for predicting no change", "least_change_taken_as_resolved": "26%"}, "mean bond length": {"bar": "missed, with an error in a change of 2.7% among films, against a bar of 2% and 22% for predicting no change", "least_change_taken_as_resolved": "4%"}, "mean coordination number": {"bar": "missed, with an error in a change of 13% (15% among films), against a bar of 10% and 69% for predicting no change", "least_change_taken_as_resolved": "17%"}}}, "atoms_in_the_cell": {"Al": 14, "Ge": 10, "O": 64, "P": 6, "Si": 4}, "density_g_per_cm3": 3.112, "youngs_modulus_gpa": 78.5, "mean_coordination": 4.147, "mean_bond_length_angstrom": 1.709, "formation_energy_ev_per_atom": -2.548, "bulk_modulus_gpa": 47.202, "shear_modulus_gpa": 32.098, "failures": [], "structure_from_the_learned_potential": {"cubic_cell_side_angstrom": 10.909, "positions_angstrom": {"Al": [[6.061, 4.369, 5.161], [3.347, 2.567, 1.708], [0.742, 7.842, 7.689], [6.803, 0.036, 4.91], [2.077, 6.896, 5.27], [10.368, 5.517, 5.839], [8.979, 4.531, 0.611], [2.801, 1.411, 9.476], [5.482, 6.639, 3.199], [8.797, 3.649, 6.916], [0.007, 2.341, 4.96], [4.512, 3.295, 7.486], [8.336, 10.448, 0.617], [4.92, 6.359, 6.286]], "Ge": [[3.726, 4.016, 9.905], [4.434, 0.228, 6.403], [0.668, 9.4, 5.021], [2.028, 6.917, 10.144], [6.135, 2.26, 2.953], [5.393, 0.672, 0.23], [1.007, 7.86, 1.962], [0.035, 2.178, 8.205], [3.293, 9.291, 0.71], [9.373, 0.069, 6.33]], "O": [[5.155, 4.111, 8.905], [7.355, 3.811, 6.089], [0.78, 7.695, 0.194], [7.082, 0.617, 0.128], [3.399, 10.509, 7.685], [1.762, 2.214, 4.775], [2.806, 10.156, 10.095], [4.94, 8.776, 9.049], [10.262, 8.012, 2.48], [7.86, 2.254, 2.663], [1.225, 9.199, 6.627], [1.37, 8.073, 4.11], [5.936, 6.129, 4.806], [7.548, 9.092, 1.403], [5.711, 0.973, 3.959], [4.579, 1.075, 9.702], [7.898, 7.485, 3.282], [7.57, 9.903, 3.743], [1.049, 1.136, 9.098], [1.058, 10.865, 4.051], [10.212, 3.74, 5.682], [9.759, 6.21, 4.43], [3.067, 2.877, 8.458], [3.468, 7.638, 0.154], [1.985, 5.335, 4.413], [6.246, 6.115, 1.728], [3.783, 6.286, 3.013], [4.906, 1.847, 6.632], [2.78, 1.231, 2.725], [5.684, 8.395, 3.025], [2.9, 2.632, 0.023], [8.137, 0.957, 5.571], [9.228, 9.773, 10.176], [8.654, 10.408, 7.849], [4.733, 4.709, 0.438], [2.355, 8.071, 8.651], [1.513, 6.111, 2.092], [7.255, 4.514, 0.156], [10.223, 2.062, 3.387], [4.651, 4.56, 6.264], [2.504, 5.259, 10.005], [3.295, 0.178, 4.997], [7.566, 8.417, 8.94], [3.531, 7.289, 6.024], [6.105, 6.612, 10.216], [9.218, 5.614, 1.91], [2.101, 9.27, 1.977], [10.785, 1.211, 6.441], [5.952, 6.842, 7.572], [9.857, 9.663, 5.269], [5.778, 10.132, 6.069], [10.001, 8.371, 8.225], [5.099, 2.06, 1.483], [0.618, 6.442, 8.872], [9.825, 4.872, 10.092], [5.693, 3.785, 3.561], [9.523, 5.288, 7.469], [0.73, 6.603, 6.369], [2.793, 4.002, 2.48], [9.619, 2.936, 1.101], [9.221, 2.426, 8.119], [0.611, 3.838, 8.268], [4.699, 10.228, 1.14], [9.387, 0.5, 1.65]], "P": [[2.283, 0.919, 4.133], [9.296, 1.926, 2.183], [2.552, 5.401, 2.993], [6.079, 5.457, 0.376], [7.154, 8.769, 2.84], [8.897, 9.202, 8.81]], "Si": [[3.436, 9.329, 8.789], [6.104, 7.623, 8.919], [9.344, 6.748, 2.999], [10.6, 5.109, 8.757]]}}, "structure_relaxed_by_dft": {"cubic_cell_side_angstrom": 10.899, "positions_angstrom": {"Al": [[6.049, 4.374, 5.147], [3.344, 2.554, 1.702], [0.741, 7.841, 7.689], [6.781, 0.029, 4.899], [2.072, 6.874, 5.27], [10.346, 5.522, 5.847], [8.976, 4.522, 0.617], [2.804, 1.394, 9.454], [5.469, 6.641, 3.191], [8.782, 3.646, 6.914], [0.01, 2.351, 4.956], [4.514, 3.293, 7.473], [8.344, 10.437, 0.622], [4.917, 6.362, 6.283]], "Ge": [[3.723, 3.997, 9.895], [4.421, 0.235, 6.394], [0.667, 9.387, 5.012], [2.026, 6.907, 10.14], [6.128, 2.255, 2.944], [5.404, 0.677, 0.206], [1.009, 7.85, 1.975], [0.034, 2.17, 8.19], [3.307, 9.282, 0.721], [9.357, 0.06, 6.313]], "O": [[5.158, 4.11, 8.891], [7.353, 3.828, 6.067], [0.781, 7.688, 0.207], [7.098, 0.625, 0.129], [3.382, 10.522, 7.687], [1.76, 2.205, 4.773], [2.803, 10.165, 10.101], [4.938, 8.785, 9.052], [10.245, 8.014, 2.479], [7.856, 2.247, 2.672], [1.218, 9.197, 6.625], [1.365, 8.047, 4.103], [5.926, 6.135, 4.799], [7.542, 9.088, 1.401], [5.693, 0.961, 3.939], [4.592, 1.072, 9.664], [7.881, 7.484, 3.281], [7.556, 9.896, 3.735], [1.051, 1.117, 9.072], [1.052, 10.852, 4.04], [10.199, 3.745, 5.684], [9.745, 6.212, 4.435], [3.067, 2.863, 8.434], [3.474, 7.625, 0.158], [1.989, 5.316, 4.406], [6.237, 6.116, 1.726], [3.778, 6.27, 3.003], [4.909, 1.855, 6.602], [2.78, 1.23, 2.727], [5.672, 8.394, 3.011], [2.902, 2.608, 0.016], [8.109, 0.95, 5.567], [9.228, 9.761, 10.17], [8.662, 10.396, 7.846], [4.741, 4.703, 0.431], [2.347, 8.082, 8.653], [1.506, 6.092, 2.092], [7.257, 4.522, 0.157], [10.211, 2.065, 3.393], [4.65, 4.565, 6.257], [2.503, 5.244, 10.008], [3.281, 0.17, 4.991], [7.561, 8.418, 8.933], [3.521, 7.279, 6.022], [6.102, 6.613, 10.215], [9.2, 5.608, 1.917], [2.116, 9.257, 1.991], [10.765, 1.215, 6.427], [5.937, 6.838, 7.576], [9.839, 9.639, 5.255], [5.755, 10.111, 6.053], [9.988, 8.349, 8.226], [5.096, 2.06, 1.469], [0.629, 6.435, 8.867], [9.839, 4.862, 10.098], [5.681, 3.783, 3.55], [9.509, 5.285, 7.475], [0.725, 6.598, 6.368], [2.789, 3.995, 2.459], [9.609, 2.932, 1.11], [9.206, 2.432, 8.123], [0.617, 3.833, 8.249], [4.721, 10.219, 1.128], [9.385, 0.497, 1.662]], "P": [[2.275, 0.912, 4.126], [9.289, 1.922, 2.19], [2.55, 5.386, 2.984], [6.078, 5.457, 0.377], [7.142, 8.764, 2.832], [8.895, 9.192, 8.808]], "Si": [[3.429, 9.337, 8.788], [6.098, 7.627, 8.92], [9.33, 6.749, 3.001], [10.6, 5.102, 8.756]]}}, "run_times": ["melt and quench on the learned potential PET-MAD-S 1.6 (with VASP's single points, to correct its pressure), 6 runs (98 to 103 atoms): 7,065 to 11,430 s each on 4 vCPUs (AMD EPYC).", "r²SCAN+rVV10 relaxation in VASP, 6 runs (98 to 103 atoms): 486 to 779 s each on 16 vCPUs (AMD EPYC, Intel Xeon).", "r²SCAN response to a field in VASP, 4 runs (101 to 103 atoms): 1,489 to 2,395 s each on 16 vCPUs (AMD EPYC, Intel Xeon).", "r²SCAN+rVV10 force constants in VASP, 4 runs (101 to 103 atoms): 1,213 to 1,364 s each on 16 vCPUs (AMD EPYC, Intel Xeon).", "r²SCAN+rVV10 elastic constants in VASP, 5 runs (98 to 103 atoms): 1,614 to 2,732 s each on 16 vCPUs (AMD EPYC).", "HSE06 levels in VASP, 4 runs (101 to 103 atoms): 233 to 321 s each on 16 vCPUs (AMD EPYC, Intel Xeon).", "r²SCAN optical spectrum in VASP, 4 runs (101 to 103 atoms): 643 to 957 s each on 16 vCPUs (AMD EPYC, Intel Xeon).", "r²SCAN response to a field in VASP (again, by damped steps, as the Born charges had missed their sum rule), 2 runs (101 to 103 atoms): 2,344 to 3,270 s each on 16 vCPUs (AMD EPYC, Intel Xeon).", "r²SCAN+rVV10 elastic constants in VASP, with no result: 1,780 s on 16 vCPUs (AMD EPYC)."]}